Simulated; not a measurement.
{"formula": "Y3Fe2Ga3O12", "space_group": "Ia-3d", "property": "magnetic ground state among collinear orders", "method": {"name": "r²SCAN+U (U = 2.5 eV on Fe)", "program": "dft", "known_error": "On oxides and halides with a U in our tests, it told rightly whether a magnet has a net moment or is an antiferromagnet in 158 of 184, missed measured ordered moments by 0.3 μB on average, and gave an order to 10 of 11 that really have none. Its competing phases and elements may have used any of our builds. Put on one zero, their energies agreed within 0.13 meV per atom in nine of ten, but about one magnetic run in fifty ended in another state."}, "notes": ["The moments are spins alone, and a site's is that within a sphere whose radius is about 0.4 of its atom's shortest bond.", "In our tests on oxides, the gap in r²SCAN with a U missed measured ones by 0.5 eV on average, and was about as often too wide as too narrow."], "caution": "Some of these results are doubtful; see the notes after them.", "values": {"magnetic_order": "antiferromagnetic", "kind_of_order_is_decided_in_this_method": true, "net_moment_μB_per_formula_unit": 0.0, "site_moments_μB": {"Fe": [4.05, -4.05], "O": [0.08, -0.08]}, "list_of_orders": [{"order": "the ground state's order (spins opposed in half of the Fe–Fe pairs at 5.34 Å and 2/3 at 6.17 Å)", "energy_meV_per_magnetic_atom": -10.5}, {"order": "spins opposed in 5/8 of the Fe–Fe pairs at 5.34 Å and half at 6.17 Å", "energy_meV_per_magnetic_atom": -10.0}, {"order": "spins opposed in all of the Fe–Fe pairs at 5.34 Å and none at 6.17 Å", "energy_meV_per_magnetic_atom": -8.2}, {"order": "spins opposed in half of the Fe–Fe pairs at 5.34 Å and 7/12 at 6.17 Å", "energy_meV_per_magnetic_atom": -8.1}, {"order": "parallel spins", "energy_meV_per_magnetic_atom": 0}]}, "structure": {"cell": {"a": 12.343}, "sites": [["Y", "24c", 0.125, 0, 0.25], ["Fe", "16a", 0, 0, 0], ["Ga", "24d", 0.375, 0, 0.25], ["O", "96h", 0.0278, 0.0569, 0.6517]], "relaxed_in": "r²SCAN+U (U = 2.5 eV on Fe)", "starting_structure": "a calculated one from the Materials Project"}, "ground_state": {"method": "r²SCAN+U", "program": "dft", "energy_above_hull_meV_per_atom": 0}, "notes_on_the_results": {"notes": ["By their coarse meshes of k-points, the list's energies can be several meV off.", "Spins are opposed in half of the Fe–Fe pairs at 5.34 Å and in 2/3 at 6.17 Å.", "This is the lowest state found from 16 collinear starts. The list's distances and energies, per Fe, are from rougher runs with fewer k-points, on the structure relaxed from parallel spins. With the full k-points, and relaxed only where that promised a gain, this state lies 10.5 meV per Fe below parallel spins. Relaxing this order promised next to no gain, so its structure is the one to which the parallel start relaxed. The list leaves out further states, from −7.2 up."]}}